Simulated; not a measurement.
{"series": "Permittivity and gap: perovskite CaMO₃, stress-free", "what_changes": "M", "about": "These values are gathered from the members' own records, and the series may have further members that aren't given here. A pair of members is compared in the methods that have both. The methods disagree on it if two put it in opposite orders, each by more than any stated margin, and it's otherwise too close to tell if one is within that margin. Signs are counted likewise. A percentage is null where the mean size is within the margin. Agreement between methods doesn't show that they're right.", "quantities": [{"quantity": "1000 over the mean static permittivity", "methods_and_checks": [{"for": ["Ge", "Hf", "Sn", "Zr"], "about": "DFT in VASP at 0 K, in small ordered cells, from structures that the learned potential PET-MAD proposed. Each functional has its own relaxations. A ferroelectric cell's permittivity is that of one frozen domain. So a dopant or strain that makes it more polar can lower it here, and yet raise it at room temperature, by bringing the Curie point nearer. No such permittivity has a check against measurements. Of the checks against measurements that bear on such cells, r²SCAN+rVV10 passed 2 and missed none, as the members' records say."}, {"for": ["Ti"], "about": "DFT in VASP at 0 K, in small ordered cells, from structures that the learned potential PET-MAD proposed. Each functional has its own relaxations. A ferroelectric cell's permittivity is that of one frozen domain. So a dopant or strain that makes it more polar can lower it here, and yet raise it at room temperature, by bringing the Curie point nearer. No such permittivity has a check against measurements. Of the checks against measurements that bear on such cells, r²SCAN+rVV10 passed 2 and missed 2, as the members' records say. Undoped CaTiO₃'s permittivity in r²SCAN+rVV10 is about 290 to 590 along its axes, against a measured 170 at room temperature (quoted by Železný and others)."}], "members": [{"member": "Ge", "r²SCAN+rVV10": 56.4, "PBEsol": 51.2, "LDA": 57.0}, {"member": "Hf", "r²SCAN+rVV10": 36.8, "PBEsol": 32.6, "LDA": 34.7}, {"member": "Sn", "r²SCAN+rVV10": 61.7, "PBEsol": 53.8, "LDA": 57.5}, {"member": "Ti", "note": "In PBEsol a direction is too flat to resolve, so the value may be as low as 0. Its own record lists a doubt.", "r²SCAN+rVV10": 2.0, "PBEsol": 0.2, "LDA": 5.2}, {"member": "Zr", "r²SCAN+rVV10": 27.9, "PBEsol": 25.0, "LDA": 28.0}], "agreement": {"margin": 0.6, "all methods": {"on_each_member's_sign": {"agree": 4, "disagree": 0, "too_close_to_tell": 1}, "on_each_pair's_order": {"agree": 9, "disagree": 0, "too_close_to_tell": 1}}, "PBEsol against r²SCAN+rVV10": {"on_each_member's_sign": {"agree": 4, "disagree": 0, "too_close_to_tell": 1}, "on_each_pair's_order": {"agree": 10, "disagree": 0}, "mean_difference": -4.4, "mean_absolute_difference_as_percent_of_the_mean_size": 11.9, "mean_absolute_difference_in_changes_between_members_as_percent_of_their_mean_size": 9.8}, "LDA against r²SCAN+rVV10": {"on_each_member's_sign": {"agree": 5, "disagree": 0}, "on_each_pair's_order": {"agree": 9, "disagree": 0, "too_close_to_tell": 1}, "mean_difference": -0.48, "mean_absolute_difference_as_percent_of_the_mean_size": 5.5, "mean_absolute_difference_in_changes_between_members_as_percent_of_their_mean_size": 11.8}}}, {"quantity": "the permittivity between fields of ±1 MV/cm along the most polarisable axis", "methods_and_checks": [{"for": ["Ge", "Hf", "Sn", "Zr"], "about": "DFT in VASP at 0 K, in small ordered cells, from structures that the learned potential PET-MAD proposed. Each functional has its own relaxations. For such cells it has no check against measurements."}, {"for": ["Ti"], "about": "DFT in VASP at 0 K, in small ordered cells, from structures that the learned potential PET-MAD proposed. Each functional has its own relaxations. Of the checks against measurements that bear on such cells, r²SCAN+rVV10 passed none and missed 1, as the members' records say."}], "members": [{"member": "Ge", "r²SCAN+rVV10": 17.8, "PBEsol": 20.0, "LDA": 17.9}, {"member": "Hf", "r²SCAN+rVV10": 34.5, "PBEsol": 40.8, "LDA": 38.3}, {"member": "Sn", "r²SCAN+rVV10": 20.3, "PBEsol": 25.5, "LDA": 23.4}, {"member": "Ti", "note": "Its own record lists a doubt.", "r²SCAN+rVV10": 191.0, "PBEsol": 208.0, "LDA": 149.0}, {"member": "Zr", "r²SCAN+rVV10": 49.1, "PBEsol": 56.1, "LDA": 50.4}], "agreement": {"margin": 4.5, "all methods": {"on_each_member's_sign": {"agree": 5, "disagree": 0}, "on_each_pair's_order": {"agree": 9, "disagree": 0, "too_close_to_tell": 1}}, "PBEsol against r²SCAN+rVV10": {"on_each_member's_sign": {"agree": 5, "disagree": 0}, "on_each_pair's_order": {"agree": 9, "disagree": 0, "too_close_to_tell": 1}, "mean_difference": 7.54, "mean_absolute_difference_as_percent_of_the_mean_size": 12.1, "mean_absolute_difference_in_changes_between_members_as_percent_of_their_mean_size": 8.4}, "LDA against r²SCAN+rVV10": {"on_each_member's_sign": {"agree": 5, "disagree": 0}, "on_each_pair's_order": {"agree": 9, "disagree": 0, "too_close_to_tell": 1}, "mean_difference": -6.74, "mean_absolute_difference_as_percent_of_the_mean_size": 16.1, "mean_absolute_difference_in_changes_between_members_as_percent_of_their_mean_size": 25.2}}}, {"quantity": "the gap, in eV", "methods_and_checks": ["DFT in VASP at 0 K, in small ordered cells, from structures that the learned potential PET-MAD proposed. Each functional has its own relaxations, but for the hybrids and any G₀W₀, which are on the r²SCAN+rVV10 structures. Of the checks against measurements that bear on such cells, HSE06 passed 1 and missed none, as the members' records say."], "members": [{"member": "Ge", "r²SCAN+rVV10": 2.92, "PBEsol": 2.36, "LDA": 2.66, "HSE06": 3.99, "dielectric-dependent hybrid": 4.48}, {"member": "Hf", "r²SCAN+rVV10": 5.05, "PBEsol": 4.45, "LDA": 4.42, "HSE06": 6.17, "dielectric-dependent hybrid": 6.69}, {"member": "Sn", "r²SCAN+rVV10": 3.3, "PBEsol": 2.6, "LDA": 2.86, "HSE06": 4.28, "dielectric-dependent hybrid": 4.84}, {"member": "Ti", "note": "Its own record lists a doubt.", "r²SCAN+rVV10": 2.84, "PBEsol": 2.43, "LDA": 2.42, "HSE06": 3.97, "dielectric-dependent hybrid": 3.86}, {"member": "Zr", "r²SCAN+rVV10": 4.58, "PBEsol": 4.01, "LDA": 4.04, "HSE06": 5.68, "dielectric-dependent hybrid": 6.08}], "agreement": {"margin": 0.02, "all methods": {"on_each_member's_sign": {"agree": 5, "disagree": 0}, "on_each_pair's_order": {"agree": 9, "disagree": 1}}, "PBEsol against r²SCAN+rVV10": {"on_each_member's_sign": {"agree": 5, "disagree": 0}, "on_each_pair's_order": {"agree": 9, "disagree": 1}, "mean_difference": -0.568, "mean_absolute_difference_as_percent_of_the_mean_size": 15.2, "mean_absolute_difference_in_changes_between_members_as_percent_of_their_mean_size": 10.2}, "LDA against r²SCAN+rVV10": {"on_each_member's_sign": {"agree": 5, "disagree": 0}, "on_each_pair's_order": {"agree": 10, "disagree": 0}, "mean_difference": -0.458, "mean_absolute_difference_as_percent_of_the_mean_size": 12.3, "mean_absolute_difference_in_changes_between_members_as_percent_of_their_mean_size": 14.1}, "HSE06 against r²SCAN+rVV10": {"on_each_member's_sign": {"agree": 5, "disagree": 0}, "on_each_pair's_order": {"agree": 9, "disagree": 0, "too_close_to_tell": 1}, "mean_difference": 1.08, "mean_absolute_difference_as_percent_of_the_mean_size": 28.9, "mean_absolute_difference_in_changes_between_members_as_percent_of_their_mean_size": 5.8}, "dielectric-dependent hybrid against r²SCAN+rVV10": {"on_each_member's_sign": {"agree": 5, "disagree": 0}, "on_each_pair's_order": {"agree": 10, "disagree": 0}, "mean_difference": 1.45, "mean_absolute_difference_as_percent_of_the_mean_size": 38.8, "mean_absolute_difference_in_changes_between_members_as_percent_of_their_mean_size": 21.4}}}]}